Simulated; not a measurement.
{"subject": "A step of wet etching: the Ga–N bond of Ga(OH)₂(H₂O)–NHGa(OH)₂(H₂O), attacked in water by H₂PO₄⁻, with 3 further water molecules", "context": "The cluster is a free molecule that stands for one site of GaN, with no lattice to hold it. A metal starts with at most four neighbours here, fewer than it has in many solids, and so may react far more easily than its film. Its levels include its uptake of water, which is taken to be fast, so they aren't like for like with a nonmetal's. It can take up only the case's own few waters, which it shares with any second metal, so it may still have too few. The etchant is met in hot phosphoric acid. Clusters and etchants are crossed systematically, so this needn't be a workable etch, and one step's rate isn't a film's etch rate.", "cluster_smiles": "[OH][Ga]([OH])(<-[OH2])[NH:2][Ga:1]([OH])([OH])<-[OH2]", "etchant_smiles": "[O-:3]P(O)(O)=O", "numbered_atoms": "1 is the centre, 2 leaves it, and 3 or an atom like it attacks. Protons on N, O, S and halogens are free to move, so the names are of the starting forms.", "total_charge": -1, "method": {"search": "A learned potential (OrbMol-v2), with a correction for the solvent that we fitted to DFT, searched at random for the complexes, intermediates and saddles, with protons passing directly or by way of the other molecules. It kept only paths on which the named etchant breaks the named bond, though a water may bind the centre too, and which leave the cluster's other bonds whole. So an attack by another of the molecules, on another bond or on a capping group may be faster. It also left out structures with a further bridge to a metal, which can be much lower. Most of that search ran on a quicker network that we taught to copy the potential, which then refined the lowest. A second search tried more of the waters on each metal, and other ways of sharing them and their protons, at the minima and saddles of the likelier paths, and a third did so again at those that then seemed to decide the barrier. DFT converged those that seemed clearly lower, and ωB97M-V chose among them. B3LYP-D4 binds each of a metal's ligands about 10 kJ/mol more weakly than ωB97M-V. That, and its liking for H₃O⁺, were then allowed for in choosing those forms, the paths and the side wells. All structures are closed shells, so no path by way of radicals, or of the solid's own electrons and holes, was searched.", "structures_and_vibrations": "B3LYP-D4 in PySCF, in a C-PCM continuum of water with SMD's radii (but at least 2 Å for metals), then converged the lowest candidates, followed each saddle downhill to both its ends by relaxations in short steps, and gave the vibrations, by differences of its forces. Its basis is def2-SVP on H to F, and def2-TZVP on heavier atoms without the main groups' f functions, with diffuse functions on N, chalcogens and halogens. Every structure, vibration and energy here is from DFT or beyond. ", "energies": "Final energies are single points by PySCF, in the def2-TZVPD basis with density fitting, in SMD's continuum of water at 25 °C, with SMD18's radii for Br and I and at least 2 Å for each metal. Elements past Kr have def2's scalar-relativistic core potentials, and there is no other relativity, no spin–orbit coupling and no counterpoise correction. The second continuum is C-PCM, with 1.2 times the van der Waals radii (1.32 Å for H, and at least 2.4 Å for metals) and no surface tensions. The values in a vacuum are on the same structures. There most ions with two or more negative charges don't bind their last electrons, which only the basis holds in. CCSD(T) is a composite estimate of its basis limit in a vacuum, with ωB97M-V's solvation energy added: Hartree–Fock in quadruple zeta, MP2's correlation extrapolated from triple and quadruple zeta (both by PySCF), and Psi4's DLPNO-CCSD(T) less its local MP2 in triple zeta, with its normal cut-offs, but for a tight one on pairs and looser ones on triples. The bases are jun-cc-pV(n+d)Z for H, B to F and Al to Cl, cc-pwCVnZ for the d block, and aug-cc-pwCVnZ less its highest diffuse shell for the heavier p block, with core potentials from Cu on. The d block's outer cores and the heavier p block's d shells are correlated, and other cores are frozen. On 14 small reactions of ours, the local approximation was 0.014 eV (0.6% of their mean size) from canonical CCSD(T) on average, and at most 0.04 eV (3%), and bound every complex a little too weakly.", "charges_and_bond_orders": "Charges, Wiberg's bond orders (both in intrinsic atomic orbitals) and frontier levels are ωB97M-V's in SMD. Atoms are numbered by their lines in that point's own structure, and angles are in degrees.", "free_energies": "A free energy adds to each method's energy the zero-point and thermal terms of a rigid rotor and harmonic oscillator, with Grimme's free-rotor entropy for soft modes, at 1 mol/L. Each state is the lowest arrangement that was found for it, with no symmetry number or entropy of conformers, so values are for one bond. Changes of conformer and of hydrogen bonds, the moves of protons away from an intermediate's centre or within the reactants' and products' complexes, and a metal's uptake of water are all taken to be fast.", "barriers_and_rates": "The barrier is the largest rise in free energy along the path, from the separate reactants, their complex, or any intermediate that is reached before that rise's top. B3LYP-D4, with estimated thermal terms, judges which minima off the path are so reached. But where such a minimum seemed deep enough to raise the barrier, and its way in lay within about 30 kJ/mol of that top, ωB97M-V at 25 °C settles it for all methods. Every method's barrier is along the path that is lowest by ωB97M-V, which needn't be its own lowest. Rates are Eyring's, with no tunnelling or recrossing. The continuum is that of pure water at 25 °C at every temperature, which is a rough stand-in for a hot or concentrated bath, and its own entropy is counted in the energy. Bringing molecules together costs a gas's entropy here, so a barrier from the separate reactants probably grows too fast with temperature, by roughly 15 kJ/mol in 100 K, and these rates give no reliable activation energy."}, "known_errors": "These calculations missed their check against measurements, in every method. On 31 measured rates of molecules in water, ωB97M-V's barriers are 13 kJ/mol (17%) off on average, which is over a hundredfold in rate. It orders 49 of 53 clearly different pairs of molecules' rates rightly, but its differences are about as far off as the measured ones are large. Against 19 etch rates of Si, Ge and their compounds, each taken as one site's barrier, it's 27 kJ/mol (30%) off, and orders only 16 of 21 clear pairs rightly, so it doesn't predict selectivities. Its 22 activation energies are 30 kJ/mol (51%) too low on average. No molecule tested an oxidation, fluoride's attack on Si, or any bond of Si or Ge but Si–O, and nothing tested HfO₂, ZrO₂, a low-k film or any III–V compound but AlN. For metals, ωB97M-V's barriers are 15 kJ/mol (29%) too low on average for eight exchanges on dissolved Al and Ga. Against nine etch rates of metals' oxides they are 44 (54%) too low, and order only 8 of 14 clear pairs rightly. In our own tests, three new searches in place of the one, with an earlier and less thorough way of following them up, moved 102 barriers by 4 kJ/mol (6%) on average, 13 of them by over 10, and by at most 26. Converging and vibrating the structures again in a triple-zeta basis on every atom moved 21 smaller cases' barriers by 1.2 kJ/mol (1.4%) on average, and by at most 4. The forces leave out the grid's response. Adding it, on a finer grid, moved 34 structures' free energies by 0.3 kJ/mol on average (0.4% of a typical barrier), and by at most 3.", "separate_reactants": {"about": "The zero of every level is the cluster alone at 1 mol/L, and the etchant together with its waters at 1 mol/L, each in the continuum. The cluster's form has NH₂(Ga)(Ga) and OH(Ga) in place of the named form's NH(Ga)(Ga) and OH₂(Ga), since none was found that is clearly lower by ωB97M-V. Its metal has taken up no more water there, so the other levels include any that it then binds.", "cluster": {"centre": "Ga6", "centre's_charge": 1.39, "centre's_neighbours": [{"atoms": "Ga6–N5", "group": "NH₂(Ga), which leaves", "length_ang": 1.963, "bond_order": 0.54, "charge": -0.96, "hydrogen_bonds_accepted": 0}, {"atoms": "Ga6–O7", "group": "OH₂", "length_ang": 1.975, "bond_order": 0.42, "charge": -0.71, "hydrogen_bonds_accepted": 0, "angle_from_the_leaving_atom": 96}, {"atoms": "Ga6–O8", "group": "OH", "length_ang": 1.833, "bond_order": 0.71, "charge": -0.95, "hydrogen_bonds_accepted": 0, "angle_from_the_leaving_atom": 109}, {"atoms": "Ga6–O9", "group": "OH", "length_ang": 1.825, "bond_order": 0.74, "charge": -0.92, "hydrogen_bonds_accepted": 0, "angle_from_the_leaving_atom": 119}], "highest_filled_eV": -10.765, "lowest_empty_eV": 0.337}, "etchant_with_its_waters": {"molecules": "H₂PO₄⁻ + 3 H₂O", "highest_filled_eV": -10.132}}, "mechanism": "binding first: the metal takes a new group, beside its waters or in place of one, and the bond breaks afterwards", "lowest_path_found": [{"point": "the reactants' complex", "molecules": "Ga₂H₉NO₆ + H₂PO₄⁻ + 3 H₂O", "free_energy_at_25_C_kJ_per_mol": {"ωB97M-V": -15.5, "PBE0-D3(BJ)": -26.1, "r²SCAN-D4": -26.8, "LC-ωPBE-D3(BJ)": -19.5, "ωB97M-V in C-PCM": -20.0}, "energy_without_thermal_terms_by_ωB97M-V_kJ_per_mol": -85.7, "centre": "Ga6", "centre's_charge": 1.36, "centre's_neighbours": [{"atoms": "Ga6–N5", "group": "NH₂(Ga), which leaves", "length_ang": 1.981, "bond_order": 0.51, "charge": -0.96, "hydrogen_bonds_accepted": 0}, {"atoms": "Ga6–O7", "group": "OH", "length_ang": 1.861, "bond_order": 0.62, "charge": -0.88, "hydrogen_bonds_accepted": 1, "angle_from_the_leaving_atom": 107}, {"atoms": "Ga6–O8", "group": "OH", "length_ang": 1.846, "bond_order": 0.71, "charge": -0.93, "hydrogen_bonds_accepted": 0, "angle_from_the_leaving_atom": 112}, {"atoms": "Ga6–O9", "group": "OH", "length_ang": 1.872, "bond_order": 0.6, "charge": -0.85, "hydrogen_bonds_accepted": 2, "angle_from_the_leaving_atom": 106}]}, {"point": "saddle 1", "what": "Between the two ends of its descents, Ga6–O10 forms.", "unstable_mode_per_cm": "64i", "that_mode_mostly_changes": ["Ga6–O10"], "free_energy_at_25_C_kJ_per_mol": {"ωB97M-V": -5.9, "PBE0-D3(BJ)": -2.3, "r²SCAN-D4": -15.4, "LC-ωPBE-D3(BJ)": -2.2, "ωB97M-V in C-PCM": -13.5}, "energy_without_thermal_terms_by_ωB97M-V_kJ_per_mol": -85.8, "centre": "Ga6", "centre's_charge": 1.3, "centre's_neighbours": [{"atoms": "Ga6–N5", "group": "NH₂(Ga), which leaves", "length_ang": 1.973, "bond_order": 0.51, "charge": -0.94, "hydrogen_bonds_accepted": 0}, {"atoms": "Ga6–O7", "group": "OH", "length_ang": 1.85, "bond_order": 0.7, "charge": -0.94, "hydrogen_bonds_accepted": 0, "angle_from_the_leaving_atom": 121}, {"atoms": "Ga6–O8", "group": "OH", "length_ang": 1.911, "bond_order": 0.57, "charge": -0.9, "hydrogen_bonds_accepted": 1, "angle_from_the_leaving_atom": 100}, {"atoms": "Ga6–O9", "group": "OH", "length_ang": 1.9, "bond_order": 0.54, "charge": -0.84, "hydrogen_bonds_accepted": 2, "angle_from_the_leaving_atom": 108}, {"atoms": "Ga6–O10", "group": "O(P)", "length_ang": 2.477, "bond_order": 0.2, "charge": -1.0, "hydrogen_bonds_accepted": 1, "angle_from_the_leaving_atom": 80}]}, {"point": "intermediate 1", "what": "an intermediate with the bond whole, and a new group other than water on the metal", "molecules": "Ga₂H₉PNO₉⁻ + 4 H₂O", "free_energy_at_25_C_kJ_per_mol": {"ωB97M-V": -38.5, "PBE0-D3(BJ)": -48.1, "r²SCAN-D4": -47.9, "LC-ωPBE-D3(BJ)": -42.7, "ωB97M-V in C-PCM": -39.8}, "energy_without_thermal_terms_by_ωB97M-V_kJ_per_mol": -106.8, "centre": "Ga6", "centre's_charge": 1.34, "centre's_neighbours": [{"atoms": "Ga6–N5", "group": "NH₂(Ga), which leaves", "length_ang": 1.979, "bond_order": 0.51, "charge": -0.96, "hydrogen_bonds_accepted": 0}, {"atoms": "Ga6–O8", "group": "OH", "length_ang": 1.846, "bond_order": 0.67, "charge": -0.9, "hydrogen_bonds_accepted": 1, "angle_from_the_leaving_atom": 108}, {"atoms": "Ga6–O9", "group": "OH", "length_ang": 1.848, "bond_order": 0.69, "charge": -0.94, "hydrogen_bonds_accepted": 0, "angle_from_the_leaving_atom": 109}, {"atoms": "Ga6–O13", "group": "O(P)", "length_ang": 1.864, "bond_order": 0.58, "charge": -0.98, "hydrogen_bonds_accepted": 0, "angle_from_the_leaving_atom": 109}]}, {"point": "saddle 2", "what": "Between the two ends of its descents, Ga6–N5 breaks.", "unstable_mode_per_cm": "153i", "that_mode_mostly_changes": ["N5–Ga6"], "free_energy_at_25_C_kJ_per_mol": {"ωB97M-V": 18.4, "PBE0-D3(BJ)": 13.8, "r²SCAN-D4": 6.9, "LC-ωPBE-D3(BJ)": 21.2, "ωB97M-V in C-PCM": 2.7}, "energy_without_thermal_terms_by_ωB97M-V_kJ_per_mol": -55.3, "centre": "Ga6", "centre's_charge": 1.32, "centre's_neighbours": [{"atoms": "Ga6–N5", "group": "NH₂(Ga), which leaves", "length_ang": 2.852, "bond_order": 0.12, "charge": -0.99, "hydrogen_bonds_accepted": 1}, {"atoms": "Ga6–O7", "group": "OH₂", "length_ang": 1.972, "bond_order": 0.43, "charge": -0.72, "hydrogen_bonds_accepted": 0, "angle_from_the_leaving_atom": 158}, {"atoms": "Ga6–O8", "group": "OH", "length_ang": 1.85, "bond_order": 0.65, "charge": -0.88, "hydrogen_bonds_accepted": 1, "angle_from_the_leaving_atom": 72}, {"atoms": "Ga6–O9", "group": "OH", "length_ang": 1.838, "bond_order": 0.71, "charge": -0.93, "hydrogen_bonds_accepted": 0, "angle_from_the_leaving_atom": 94}, {"atoms": "Ga6–O13", "group": "O(P)", "length_ang": 1.857, "bond_order": 0.57, "charge": -0.98, "hydrogen_bonds_accepted": 0, "angle_from_the_leaving_atom": 75}]}, {"point": "the products' complex", "molecules": "GaH₄PO₇²⁻ + GaH₇NO₃⁺ + 3 H₂O", "free_energy_at_25_C_kJ_per_mol": {"ωB97M-V": -37.9, "PBE0-D3(BJ)": -46.4, "r²SCAN-D4": -48.5, "LC-ωPBE-D3(BJ)": -42.6, "ωB97M-V in C-PCM": -42.4}, "energy_without_thermal_terms_by_ωB97M-V_kJ_per_mol": -108.0, "centre": "Ga6", "centre's_charge": 1.34, "centre's_neighbours": [{"atoms": "Ga6–N5", "group": "NH₃(Ga), which leaves", "length_ang": 3.795, "bond_order": 0, "charge": -0.8, "hydrogen_bonds_accepted": 0}, {"atoms": "Ga6–O7", "group": "OH", "length_ang": 1.855, "bond_order": 0.64, "charge": -0.92, "hydrogen_bonds_accepted": 1}, {"atoms": "Ga6–O8", "group": "OH", "length_ang": 1.873, "bond_order": 0.59, "charge": -0.86, "hydrogen_bonds_accepted": 2}, {"atoms": "Ga6–O9", "group": "OH", "length_ang": 1.845, "bond_order": 0.7, "charge": -0.94, "hydrogen_bonds_accepted": 0}, {"atoms": "Ga6–O10", "group": "O(P)", "length_ang": 1.888, "bond_order": 0.55, "charge": -1.0, "hydrogen_bonds_accepted": 0}]}], "barrier": {"at_25_C_kJ_per_mol": {"ωB97M-V": 56.9, "PBE0-D3(BJ)": 61.9, "r²SCAN-D4": 54.8, "LC-ωPBE-D3(BJ)": 63.9, "ωB97M-V in C-PCM": 42.5}, "range_over_the_methods_kJ_per_mol": 21.4, "that_range_as_percent_of_ωB97M-V's_barrier": 38, "by_ωB97M-V_it_runs": "from intermediate 1 to saddle 2", "its_parts_by_ωB97M-V_kJ_per_mol": {"energy_in_a_vacuum": -38.2, "the_continuum": 89.7, "zero_point_energy": -1.1, "thermal_enthalpy": -3.5, "minus_T_times_entropy": 10.0}, "the_same_rise_by_the_structures'_B3LYP-D4_kJ_per_mol": 63.7}, "rates": [{"celsius": 25, "barrier_by_ωB97M-V_kJ_per_mol": 56.9, "log10_of_the_rate_per_second_with_1_mol_per_L_of_etchant": {"ωB97M-V": 2.8, "PBE0-D3(BJ)": 2.0, "r²SCAN-D4": 3.2, "LC-ωPBE-D3(BJ)": 1.6, "ωB97M-V in C-PCM": 5.4}}, {"celsius": 80, "barrier_by_ωB97M-V_kJ_per_mol": 58.4, "log10_of_the_rate_per_second_with_1_mol_per_L_of_etchant": {"ωB97M-V": 4.2, "PBE0-D3(BJ)": 3.5, "r²SCAN-D4": 4.5, "LC-ωPBE-D3(BJ)": 3.2, "ωB97M-V in C-PCM": 6.4}}, {"celsius": 160, "barrier_by_ωB97M-V_kJ_per_mol": 60.5, "log10_of_the_rate_per_second_with_1_mol_per_L_of_etchant": {"ωB97M-V": 5.7, "PBE0-D3(BJ)": 5.1, "r²SCAN-D4": 5.9, "LC-ωPBE-D3(BJ)": 4.8, "ωB97M-V in C-PCM": 7.4}}], "net_reaction": {"about": "That bond's reaction with the neutral reagent, between separate molecules in the continuum with no explicit water, each at 1 mol/L but for water, which is pure. The form of [OH][Ga]([OH])(<-[OH2])[NH][Ga]([OH])([OH])<-[OH2] that is used has NH₂(Ga)(Ga) and OH(Ga) in place of the named form's NH(Ga)(Ga) and OH₂(Ga), since none was found that is clearly lower by ωB97M-V. The form of [NH2][Ga]([OH])([OH])<-[OH2] that is used has NH₃(Ga) and OH(Ga) in place of the named form's NH₂(Ga) and OH₂(Ga), since none was found that is clearly lower by ωB97M-V. Against eight measured equilibria, ωB97M-V's net reactions are 28 kJ/mol (109%) too favourable for the four in which HF replaces a borate's OH, and 6 (47%) off on average for the rest.", "smiles": "O=P(O)(O)O + [OH][Ga]([OH])(<-[OH2])[NH][Ga]([OH])([OH])<-[OH2] >> O=P(O)(O)[O][Ga]([OH])([OH])<-[OH2] + [NH2][Ga]([OH])([OH])<-[OH2]", "free_energy_at_25_C_kJ_per_mol": {"ωB97M-V": -48.5, "PBE0-D3(BJ)": -45.5, "r²SCAN-D4": -45.5, "LC-ωPBE-D3(BJ)": -48.8, "CCSD(T)": -50.1, "ωB97M-V in C-PCM": -45.3}, "energy_without_thermal_terms_by_ωB97M-V_kJ_per_mol": -42.2}, "starts_in_the_search": 10429, "series": ["M(OH)₂(H₂O)–NHM(OH)₂(H₂O), in which what changes is the element M", "Ga(OH)₂(H₂O)–NHGa(OH)₂(H₂O) with each etchant"], "structures_ang": {"the separate cluster": ["O -0.517 -1.581 -1.218", "Ga 0.485 -1.435 0.378", "O -0.716 -1.233 1.777", "O 1.844 -2.663 0.526", "N 1.234 0.393 0.251", "Ga -0.198 1.701 -0.057", "O -0.881 0.864 -1.710", "O -1.450 1.530 1.270", "O 0.253 3.384 -0.599", "H -0.039 -2.058 -1.913", "H -1.351 -1.961 1.838", "H 1.505 -3.556 0.693", "H -1.798 1.090 -1.943", "H 1.934 0.441 -0.496", "H -0.809 -0.175 -1.631", "H -1.407 0.604 1.590", "H 0.181 4.025 0.124", "H 1.729 0.631 1.117"], "the reactants' complex": ["O -0.715 -0.520 2.337", "Ga -1.726 0.352 1.049", "O -3.418 0.663 1.683", "O -1.801 -0.826 -0.464", "N -0.774 1.895 0.325", "Ga 1.185 1.975 0.604", "O 1.715 0.338 1.311", "O 1.647 3.319 1.782", "O 1.942 2.177 -1.096", "O 2.570 -0.085 -2.247", "P 1.572 -1.277 -1.885", "O 0.146 -0.765 -2.049", "O 1.840 -1.597 -0.344", "O 1.949 -2.477 -2.689", "O -0.268 1.852 -2.787", "O -2.103 -3.367 0.120", "O 0.173 -2.968 1.511", "H -1.038 -0.379 3.239", "H -3.936 1.215 1.079", "H -2.003 -1.790 -0.249", "H -0.973 -0.822 -1.087", "H -1.190 2.749 0.712", "H 0.992 0.001 1.886", "H 1.447 4.196 1.423", "H 2.678 2.806 -1.107", "H 2.344 0.799 -1.806", "H 0.779 -2.670 0.801", "H 1.798 -0.786 0.294", "H 0.537 2.199 -2.350", "H -0.182 0.884 -2.619", "H -1.276 -3.365 0.674", "H -2.827 -3.550 0.739", "H -0.935 1.940 -0.692", "H -0.147 -2.116 1.901"], "saddle 1": ["O 2.198 -0.726 -0.907", "Ga 1.350 -0.870 0.755", "O 2.297 -1.487 2.223", "O 1.835 1.150 1.129", "N -0.565 -0.490 1.052", "Ga -1.388 1.126 0.273", "O -3.128 1.093 -0.355", "O -1.602 2.195 1.842", "O -0.015 2.174 -0.518", "O -1.165 -0.250 -1.775", "P -0.421 0.032 -3.074", "O 0.101 1.541 -3.001", "O 0.888 -0.880 -3.110", "O -1.154 -0.179 -4.360", "O -1.262 -2.870 -1.280", "O 0.551 1.907 3.348", "O 0.870 -2.860 0.263", "H 2.696 0.103 -0.966", "H -2.072 -3.079 -0.791", "H 1.464 1.431 2.015", "H 1.412 -0.845 -2.233", "H -1.123 -1.302 0.777", "H -3.108 0.570 -1.171", "H -2.448 2.024 2.281", "H 0.109 1.876 -2.039", "H -0.172 3.116 -0.354", "H 1.305 1.676 0.469", "H -0.685 -0.409 2.067", "H -1.310 -1.892 -1.478", "H 2.770 -0.763 2.657", "H -0.319 2.011 2.852", "H 0.420 1.145 3.934", "H 1.601 -3.322 -0.178", "H 0.073 -2.945 -0.348"], "intermediate 1": ["O 1.258 -0.268 2.946", "Ga 1.876 0.013 1.232", "O 0.901 1.507 0.515", "O 3.630 0.504 0.953", "N 1.351 -1.541 0.172", "Ga -0.493 -1.685 -0.529", "O 3.809 0.266 -1.763", "O -0.620 -0.581 -2.004", "O -0.869 -3.460 -0.882", "O -3.585 -0.057 1.953", "P -2.107 -0.046 1.680", "O -1.374 -0.198 3.095", "O -1.689 -1.303 0.848", "O -1.588 1.221 0.992", "O -5.000 0.338 -0.399", "O 1.262 1.327 -2.036", "O -2.587 1.370 -1.509", "H 1.628 0.361 3.584", "H 1.023 1.541 -0.499", "H 4.249 -0.087 1.409", "H -2.467 2.246 -1.905", "H 1.986 -1.598 -0.632", "H 3.860 0.366 -0.777", "H -1.364 0.054 -1.922", "H -0.403 -3.772 -1.672", "H -0.109 1.418 0.701", "H -0.367 -0.221 3.045", "H 4.509 0.835 -2.115", "H -4.276 0.734 -0.927", "H -4.565 0.172 0.471", "H 2.167 0.933 -2.044", "H 0.627 0.561 -2.118", "H -2.214 1.434 -0.589", "H 1.539 -2.385 0.726"], "saddle 2": ["O 1.887 0.494 2.846", "Ga 2.494 0.330 1.078", "O 1.346 1.755 0.372", "O 4.202 0.972 0.774", "N 2.212 -1.351 0.267", "Ga -0.401 -1.413 -0.872", "O -2.057 -0.737 -1.701", "O 0.753 -0.691 -2.125", "O -0.533 -3.246 -0.829", "O -2.860 -0.116 1.930", "P -1.401 0.190 1.712", "O -0.687 0.148 3.140", "O -0.673 -0.929 0.900", "O -1.118 1.550 1.072", "O 0.860 1.917 -2.233", "O -4.079 -1.293 -0.121", "O -1.850 1.876 -1.515", "H 2.352 -0.117 3.437", "H 0.369 1.707 0.674", "H 4.305 1.876 1.106", "H -0.977 2.062 -1.920", "H 3.077 -1.745 -0.112", "H -2.035 0.275 -1.718", "H 1.618 -0.858 -1.708", "H -0.249 -3.640 -1.666", "H 1.306 1.869 -0.619", "H 0.318 0.284 3.069", "H -2.870 -0.987 -1.156", "H 0.829 0.914 -2.316", "H 1.458 2.242 -2.922", "H -3.666 -0.892 0.697", "H -4.143 -2.243 0.060", "H -1.645 1.828 -0.544", "H 1.858 -2.031 0.943"], "the products' complex": ["O 0.372 0.208 1.998", "Ga 0.846 -0.979 0.561", "O -0.671 -1.939 0.198", "O 2.367 -1.887 1.063", "N 1.376 0.207 -0.909", "Ga -2.312 0.666 -1.680", "O -0.946 1.777 -1.096", "O -1.610 -0.994 -2.187", "O -3.300 1.290 -3.108", "O -3.450 0.416 -0.195", "P -3.087 0.409 1.332", "O -4.287 0.744 2.166", "O -2.679 -1.107 1.677", "O -1.855 1.293 1.559", "O 2.370 1.871 2.358", "O 0.795 -1.231 -3.392", "O 4.208 0.041 1.554", "H -0.547 0.676 1.846", "H -1.016 -1.702 -0.700", "H 2.211 -2.520 1.780", "H 1.457 -0.309 -1.802", "H 0.609 0.909 -1.039", "H -1.095 1.857 -0.131", "H -2.279 -1.551 -2.614", "H -3.718 2.140 -2.907", "H 1.079 0.908 2.162", "H 2.256 0.697 -0.725", "H -1.900 -1.449 1.130", "H 3.108 1.270 2.069", "H 2.365 2.598 1.717", "H 1.024 -2.171 -3.358", "H -0.118 -1.175 -3.001", "H 4.827 -0.226 2.250", "H 3.601 -0.736 1.427"]}, "run_times": ["search by a learned potential (OrbMol-v2) plus a model of solvation (34 atoms): 864 s on 32 vCPUs (AMD EPYC).", "convergence of saddles, with the descents to their ends, by B3LYP-D4 in C-PCM water, in PySCF, 3 runs (34 atoms): 883 to 1,709 s each on 16 vCPUs (AMD EPYC, Intel Xeon).", "relaxation of the lowest candidates by B3LYP-D4 in C-PCM water, in PySCF, 5 runs (34 atoms): 541 to 1,124 s each on 16 vCPUs (AMD EPYC, Intel Xeon).", "search by a learned potential (OrbMol-v2) plus a model of solvation, 11 runs (11 to 34 atoms): 32 to 1,311 s each on 16 vCPUs (AMD EPYC, Intel Xeon).", "vibrations by B3LYP-D4 in C-PCM water, in PySCF, 10 runs (34 atoms): 787 to 1,419 s each on 32 vCPUs (AMD EPYC, Intel Xeon).", "def2-TZVPD single points in PySCF, in four functionals in SMD water, and in ωB97M-V also in C-PCM and a vacuum, 8 runs (34 atoms): 604 to 987 s each on 16 vCPUs (AMD EPYC, Intel Xeon).", "relaxation of the lowest candidates by B3LYP-D4 in C-PCM water, in PySCF, 2 runs (15 to 18 atoms): 242 to 332 s each on 8 vCPUs (AMD EPYC, Intel Xeon).", "vibrations by B3LYP-D4 in C-PCM water, in PySCF, 3 runs (15 to 18 atoms): 207 to 504 s each on 16 vCPUs (AMD EPYC).", "relaxation of the lowest candidates by B3LYP-D4 in C-PCM water, in PySCF, 3 runs (8 to 16 atoms): 66 to 199 s each on 4 vCPUs (AMD EPYC, Intel Xeon).", "search by a learned potential (OrbMol-v2) plus a model of solvation (8 atoms): 161 s on 4 vCPUs (AMD EPYC).", "vibrations by B3LYP-D4 in C-PCM water, in PySCF, 2 runs (8 to 11 atoms): 79 to 186 s each on 4 vCPUs (AMD EPYC).", "def2-TZVPD single points in PySCF, in four functionals in SMD water, and in ωB97M-V also in C-PCM and a vacuum, 5 runs (8 to 18 atoms): 112 to 418 s each on 4 vCPUs (AMD EPYC)."]}